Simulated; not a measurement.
{"formula": "AgSb2TeS3", "space_group": "R-3m", "property": "orbital make-up of the electronic states", "method": {"name": "r²SCAN+rVV10, with Löwdin's projections of the states", "program": "our DFT code", "known_error": "In our tests on 61 crystals, our DFT code and VASP agreed within 0.05 eV on a centre and 1 point on a share nine times in ten, but another choice of orbitals often changes a share by 10 to 60% of itself, and typically moves a centre by 0.1 eV, or by 0.3 for an early metal's d and 0.7 for a metal's p."}, "notes": ["Our DFT code projects the states on free atoms' orbitals, made orthogonal by Löwdin's method, and our own script averages over energy, so counts and shares are approximate.", "A shell's centre is the mean energy of the middle 80% of its filled states, over all its element's atoms, and its marks are the means around their 10% and 90% points. Its count includes its share of the bonds, so a formally empty shell has one too.", "Energies are from the Fermi level, and states are counted down to −12 eV, or −17 for Sb 5s, Sb 5p, Te 5s, Te 5p and S 3p. A shell may have gaps between its marks, so its centre is a mean and needn't be a level. Weight in a distant band can pull a mark far out, and the centre too.", "Densities of states are of both spins, and are converged to about 5%, except beside narrow peaks and in dips. Those at the Fermi level are averaged over about 0.1 eV, so beside a steep edge they take in its tail.", "The rest of the states lies in shells that aren't named, such as most elements' outer s, or in no orbital, as between the atoms. Most metals' empty p shells aren't projected on, so their neighbours' counts and shares take in part of that weight.", "These states are calculated without spin–orbit coupling, which would split Sb 5p and Te 5p."], "structure": {"cell": {"a": 7.933, "c": 19.776}, "sites": [["Ag", "6c", 0, 0, 0.4146], ["Sb", "3a", 0, 0, 0], ["Sb", "9d", 0.5, 0, 0.5], ["Te", "6c", 0, 0, 0.2649], ["S", "18h", 0.155, 0.845, 0.0891]], "relaxed_in": "r²SCAN+rVV10", "starting_structure": "a calculated one from the Alexandria database"}, "values": {"filled_shells": {"Ag 4d": {"electrons_per_atom": 9.8, "centre_eV": -4.01, "lower_mark_eV": -5.2, "upper_mark_eV": -2.1}, "Sb 5s": {"electrons_per_atom": 1.9, "centre_eV": -8.68, "lower_mark_eV": -13.5, "upper_mark_eV": -1.0}, "Sb 5p": {"electrons_per_atom": 2.4, "centre_eV": null, "lower_mark_eV": null, "upper_mark_eV": -2.4}, "Te 5s": {"electrons_per_atom": 1.9, "centre_eV": -11.13, "lower_mark_eV": -11.8, "upper_mark_eV": -6.9}, "Te 5p": {"electrons_per_atom": 4.3, "centre_eV": -2.53, "lower_mark_eV": -5.6, "upper_mark_eV": -0.6}, "S 3p": {"electrons_per_atom": 4.7, "centre_eV": -3.3, "lower_mark_eV": -6.4, "upper_mark_eV": -0.9}}, "states_at_the_fermi_level_per_eV_per_atom": 0.34, "mean_states_per_eV_per_atom_in_ranges_from_the_fermi_level": {"−1.5 to 0 eV": 0.53, "−0.3 to 0 eV": 0.36, "0 to 0.3 eV": 0.38, "0 to 1.5 eV": 0.13}, "shares_at_the_fermi_level_percent": {"S 3p": 38, "Te 5p": 34, "Sb 5s": 18, "Ag 4d": 4, "Sb 5p": 2, "the rest": 3}, "states_at_the_fermi_level_per_eV_per_atom_of_its_element": {"Ag 4d": 0.11, "Sb 5s": 0.22, "Sb 5p": 0.03, "Te 5s": 0.005, "Te 5p": 0.8, "S 3p": 0.3}}, "ground_state": {"method": "r²SCAN+rVV10", "program": "our DFT code", "energy_above_hull_meV_per_atom": 86, "magnetic_order": "none"}, "notes_on_the_results": {"notes": ["Part of Sb 5p lies far down, among the s bands, which pull its lower mark down to −12.6 eV, and can pull its centre too, which comes out at −5.06 eV, so neither is given as a value.", "Within 1.5 eV of the Fermi level the density of states, per eV and atom and averaged over about 0.1 eV, is highest (0.80) at −1.45 eV. Unaveraged, it is under 0.002, as in a gap or a very light band, from about +0.43 to +1.03 eV."]}, "run_times": {"this_property": ["Our DFT code, r²SCAN+rVV10 single point with density of states (14 atoms, 6×6×6 k-mesh, 10×10×10 k-mesh for the density of states): 31 s on 16 vCPUs (AMD EPYC)."]}}